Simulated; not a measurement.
{"formula": "Cu2Al2TeSe3", "space_group": "C2", "property": "point defect", "of": {"defect": "Mg on Al's site"}, "method": {"name": "r²SCAN supercell at one k-point, searched from several starting structures in PBEsol, corrected for its size, and set against HSE06's band edges", "program": "VASP 6.6.1, with our DFT code for the band edges and the permittivity, and pydefect 0.10.1 for the correction", "known_error": "Twenty-four acceptors' levels were 0.26 eV from measured ones on average, and mostly too deep; formation energies were 0.5 eV off for Schottky and Frenkel pairs, nearly all in halides, and a like calculation of neutral oxygen vacancies was 0.8 eV off."}, "notes": ["Charges from +1 to −1 were calculated, in a supercell of 48 atoms whose images lie 10.7 Å apart. There, at one mean-value k-point, away from Γ, VASP relaxed eight defect structures with PBEsol, and then, with r²SCAN, the best at each charge that the defect held. A relaxation stops, often at its first step in the second functional, once it is predicted to gain under 4 meV more in the first or 8 meV in the second, and that gain is counted. One that runs out of steps may have up to 50 meV left. The size correction (after Kumagai and Oba) uses a static permittivity of 9.1 to 9.6 by axis.", "Only the nearest neighbours are listed, so longer bonds may be left out.", "The remaining notes are on the crystal's structure and ground state.", "r²SCAN puts Cu's and Ag's filled d levels too high, so such a compound's gap is typically 0.6 to 1.1 eV too narrow, and can close."], "structure": {"cell": {"a": 12.59, "b": 5.707, "c": 5.71, "beta": 116.33}, "sites": [["Cu", "4c", 0.1308, 0, 0.8678], ["Al", "4c", 0.1294, 0.5241, 0.3908], ["Te", "2a", 0, 0.2559, 0], ["Se", "2b", 0, 0.7636, 0.5], ["Se", "4c", 0.25, 0.2647, 0.746]], "relaxed_in": "r²SCAN", "starting_structure": "a calculated one from the Open Quantum Materials Database"}, "values": {"host_band_gap_eV": 2.09, "stable_charges": [0, -1], "transition_levels": [{"charges": "0/-1", "above_valence_band_eV": 0.08, "below_conduction_band_eV": 2.01, "kind": "shallow acceptor"}], "formation_energy_with_fermi_level_at_valence_band_top_eV": {"0": 1.33, "-1": 1.41}, "formation_energy_with_fermi_level_in_mid_gap_eV": 0.36, "growth_for_these_energies": {"favours_the_defect": "most", "chemical_potentials_from_elements_at_0_K_eV": {"Mg": -2.26, "Al": -1.39}, "in_equilibrium_with": ["the phases into which the crystal would decompose, in its place", "solid CuAlSe₂ from the Materials Project", "solid CuAlTe₂ from the Materials Project", "solid CuTe from our own calculations", "solid Cu₇Te₄ from OQMD", "solid MgAl₂Se₄ (structure by analogy)"]}}, "ground_state": {"method": "r²SCAN", "program": "our DFT code", "energy_above_hull_meV_per_atom": 16, "magnetic_order": "none"}, "notes_on_the_results": {"notes": ["Aligned by the mean electrostatic potential, HSE06's valence-band top lies 0.64 eV below r²SCAN's, and its conduction-band bottom 0.06 eV above r²SCAN's, whose gap is 1.38 eV with the supercell's settings. These values leave out spin–orbit coupling, which narrows the ground state's gap by 0.04 eV. Unless it is said below, a deep level stays put while those edges move, so its depth changes by that edge's shift.", "The level (0/−1) is shallow: no deeper state of its hole was found by a search that began in PBEsol, and a hydrogen-like model with a calculated band mass of 0.53 free-electron masses binds it by roughly 0.083 eV.", "At a charge of −1, it has 3 Se at 2.53 Å and 1 Te at 2.72 Å, where Al had 3 Se at 2.42 Å and 1 Te at 2.60 Å.", "These energies put the crystal 16 meV per atom above its competing phases of other formulas, which is within the functional's error, so it is taken as level with them, which narrows the chemical potentials' range or fixes them.", "With the Fermi level less than 0.68 eV below the conduction-band bottom its energy is below zero, so it would form until it had pushed the Fermi level back."]}, "run_times": {"this_property": ["Our DFT code, r²SCAN single point (8 atoms, 48 k-points): 7 s on 4 vCPUs (Intel Xeon 6975P-C).", "Our DFT code, HSE06 single point with band energies (8 atoms, 75 k-points, bands at 2 k-points): 97 s on 16 vCPUs (AMD EPYC).", "Our DFT code, r²SCAN single point with band energies (8 atoms, 5×5×5 k-mesh, bands at 4 k-points): 20 s on 4 vCPUs (AMD EPYC).", "Our DFT code, r²SCAN DFPT Γ-point phonons, permittivity and Born charges with their ground state (8 atoms, 128 k-points, further k-points of its own for the field's response): 79 s on 16 vCPUs (AMD EPYC).", "pydefect, finite-size charge corrections, 7 runs: 2 to 3 s each on 4 vCPUs (AMD EPYC), summing to 15 s.", "Its runs, timed or not, include those on the perfect crystal, and any on an element, but not those behind its hull of competing phases."]}}